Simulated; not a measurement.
{"formula": "SrCaZnBi2", "space_group": "Cmc2_1", "property": "Seebeck coefficient against doping and temperature", "of": {"carriers": "holes"}, "method": {"name": "Boltzmann equation at a constant relaxation time, on HSE06's bands with spin–orbit coupling, as our own script fitted them to its levels and r²SCAN's", "program": "The DFT code and BoltzTraP2 26.3.1", "known_error": "In our tests on five undoped semimetals at 300 K, it had the wrong sign in two, and missed the measured coefficients by 8 to 79 μV/K, while it gave another, Fe₂VAl, a false gap of about 1 eV. In later tests with the DFT code on ScAs and WSi₂, whose bands overlap by over 1 eV, it had the right signs, and missed their small coefficients by up to 7 μV/K. Our only test on a doped crystal whose bands overlap by over 0.1 eV in r²SCAN was Cu₃SbSe₄, which is really a semiconductor, and there it missed measured coefficients by up to 370 μV/K. Our checks add no k-points between the lines that a note describes, so a value can occasionally be off by several times what they show, above all where many bands cross near an edge, as in a supercell."}, "notes": ["Each mass is that of one parabolic band with as many holes and the same conductivity or Seebeck coefficient. Those are of the holes alone, and count the undoped crystal's own among them.", "The values without an axis are for grains of all orientations side by side.", "While one sign of carrier conducts, the coefficient depends on how the relaxation time changes with energy, and not on its length. The second set of values has scattering in proportion to the density of states, which in doped crystals missed measurements by more, nearly always falling short, and sometimes had the wrong sign. Among undoped semimetals it had the measured sign in CoSi, NbP, NbAs, TaAs and ScAs, but on r²SCAN's bands not in Fe₂VAl.", "Doping only moves the Fermi level in the static crystal's bands, which is crude at 10²¹ per cm³. Phonon drag and polarons are left out, and whether the crystal can be so doped or so heated isn't calculated.", "The remaining notes are on the crystal's structure and ground state.", "Without spin–orbit coupling, the gap in r²SCAN+rVV10 of a compound of Pb, Bi or Po can be far wider than the real one, as it is in PbTe and Bi₂Te₃.", "With spin–orbit coupling a gap in r²SCAN+rVV10 is usually too narrow, so it needn't be nearer the real one than the gap without."], "caution": "Some of these results are doubtful; see the notes after them.", "structure": {"cell": {"a": 4.693, "b": 17.901, "c": 7.327}, "sites": [["Sr", "4a", 0, 0.2024, 0], ["Ca", "4a", 0, 0.0142, 0.2841], ["Zn", "4a", 0, 0.4105, 0.124], ["Bi", "4a", 0, 0.1637, 0.5214], ["Bi", "4a", 0, 0.4341, 0.5093]], "relaxed_in": "r²SCAN+rVV10", "starting_structure": "a calculated one, made by putting other elements into a structure from the Materials Project or the Crystallography Open Database and relaxing it with the learned potential PET-OMat"}, "values": {"net_doping_per_cm3": [1e+18, 1e+19, 1e+20, 1e+21], "seebeck_coefficient_microvolt_per_K": {"300 K": [-12, 0, 47, null], "600 K": [-18, -5, 71, null], "900 K": [-22, -11, 69, null]}, "seebeck_coefficient_with_scattering_by_density_of_states_microvolt_per_K": {"300 K": [-8, 6, 26, null], "600 K": [-10, -1, 37, null], "900 K": [-8, -3, 30, null]}, "seebeck_coefficient_by_axis_microvolt_per_K": {"a": {"300 K": [-54, -43, 46, null], "600 K": [-76, -65, 53, null], "900 K": [-87, -78, 27, null]}, "b": {"300 K": [28, 38, 52, null], "600 K": [53, 63, 89, null], "900 K": [71, 78, 106, null]}, "c": {"300 K": [39, 44, 44, null], "600 K": [49, 57, 77, null], "900 K": [50, 58, 94, null]}}, "conductivity_over_relaxation_time_1e18_per_ohm_m_s": {"300 K": [4.0, 3.9, 7.6, null], "600 K": [5.6, 5.5, 8.0, null], "900 K": [7.7, 7.6, 9.2, null]}, "conductivity_over_relaxation_time_by_axis_1e18_per_ohm_m_s": {"a": {"300 K": [6.3, 5.8, 8.2, null], "600 K": [9.1, 8.6, 9.2, null], "900 K": [13, 12, 11, null]}, "b": {"300 K": [2.3, 2.4, 6.2, null], "600 K": [3.2, 3.3, 6.5, null], "900 K": [4.3, 4.4, 7.1, null]}, "c": {"300 K": [3.4, 3.6, 8.3, null], "600 K": [4.4, 4.6, 8.5, null], "900 K": [5.9, 6.1, 9.1, null]}}, "undoped_seebeck_coefficient_microvolt_per_K": {"300 K": -13, "600 K": -20, "900 K": -23}, "undoped_seebeck_coefficient_with_scattering_by_density_of_states_microvolt_per_K": {"300 K": -9, "600 K": -11, "900 K": -9}, "undoped_seebeck_coefficient_by_axis_microvolt_per_K": {"a": {"300 K": -55, "600 K": -77, "900 K": -88}, "b": {"300 K": 27, "600 K": 52, "900 K": 70}, "c": {"300 K": 39, "600 K": 48, "900 K": 49}}, "undoped_conductivity_over_relaxation_time_1e18_per_ohm_m_s": {"300 K": 4.0, "600 K": 5.6, "900 K": 7.7}, "undoped_conductivity_over_relaxation_time_by_axis_1e18_per_ohm_m_s": {"a": {"300 K": 6.3, "600 K": 9.1, "900 K": 13}, "b": {"300 K": 2.3, "600 K": 3.2, "900 K": 4.3}, "c": {"300 K": 3.4, "600 K": 4.4, "900 K": 5.9}}, "undoped_carriers_of_each_sign_per_cm3": {"300 K": 2.1e+19, "600 K": 3.2e+19, "900 K": 4.7e+19}, "fermi_level_below_the_valence_band_top_eV": {"300 K": [0.07, 0.09, 0.21, null], "600 K": [0.07, 0.09, 0.2, null], "900 K": [0.08, 0.09, 0.19, null]}, "conductivity_mass_in_electron_masses": {"300 K": [0.3, 0.31, 0.37, null], "600 K": [0.34, 0.35, 0.39, null], "900 K": [0.38, 0.38, 0.41, null]}, "seebeck_mass_in_electron_masses": {"300 K": [0.31, 0.31, 0.36, null], "600 K": [0.34, 0.34, 0.37, null], "900 K": [0.36, 0.36, 0.39, null]}, "highest_power_factor_over_relaxation_time_1e10_W_per_m_K2_s": {"300 K": 1.7, "600 K": 5.8, "900 K": 11}, "doping_at_that_power_factor_per_cm3": {"300 K": 1e+20, "600 K": 2e+20, "900 K": 4e+20}, "seebeck_coefficient_at_that_power_factor_microvolt_per_K": {"300 K": 44, "600 K": 61, "900 K": 72}, "overlap_of_these_bands_eV": 0.13}, "ground_state": {"method": "r²SCAN+rVV10", "program": "dft", "energy_above_hull_meV_per_atom": 0, "magnetic_order": "none"}, "notes_on_the_results": {"notes": ["The bands are r²SCAN's, corrected by a fit to HSE06's own levels at 42 k-points. Near the edges the fit misses a point that is left out of it by about 3 meV, on average.", "The bands have an overlap of 0.13 eV, against an overlap of 0.13 eV in r²SCAN with spin–orbit coupling. A narrow gap or an overlap can change much with the method, and these results with it.", "Within 0.3 eV of their top, the valence bands have maxima at a point near k = (0.04, 0.2, 0) (2 valleys, in one spin–orbit branch) and at a point near k = (0.02, 0, 0) (2 valleys, in one spin–orbit branch, 0.24 eV lower). Here k is in the reciprocal axes of the conventional cell. Valleys with a barrier of under 15 meV between them count as one. Where the coupling parts the spins, a valley that is named for a point may lie beside it. Where two bands cross, the interpolation can make the crossing look like a valley.", "The sums count the calculated bands' states within 1.2 eV of the band edges, with BoltzTraP2's limit on the Fermi function's argument (fd._FD_XMAX) set to 60. For the second set, our script finds the mean squared velocity at each energy in bins of 0.005 meV, on up to eight randomly shifted k-meshes.", "BoltzTraP2 interpolated the bands from 864 k-points that symmetry leaves distinct, and misses further points near the edges by about 1 meV. The crystal's lattice planes lie up to 9.0 Å apart, so each k-point near a band edge was put on a line of 16 across the zone, at right angles to those planes. As a check, the sums were repeated with lines of half as many, and with a Fourier series that is smoother from one line to the next, and on a coarser mesh of the interpolated bands, each time with other random shifts. That changes the given tables of Seebeck coefficients and conductivities by 2% or less, with a coefficient's size taken as at least 86 μV/K and at most 500.", "The undoped crystal's own electrons and holes change the coefficient by 10 μV/K or more up to 10¹⁹ per cm³ at 300 K, up to 10²⁰ at 600 K and up to 10²⁰ at 900 K, and the second set's often at heavier doping and lower temperature too. Those values, of which some even have their sign reversed, hang on the overlap, and on giving electrons and holes the same relaxation time.", "The undoped values hang on the overlap, and the coefficient above all on the assumption that electrons and holes have the same relaxation time.", "A null Seebeck coefficient at one doping is where the Fermi level would lie over 0.5 eV beyond the overlap, which wasn't calculated.", "The highest power factor is sought among the dopings of 10¹⁷ to 10²¹ per cm³ that give the coefficient the carriers' own sign, and leave the Fermi level within 0.5 eV of the overlap. At 300, 600 and 900 K its coefficient is under 100 μV/K in size, so the carriers' own conduction of heat would leave a poor thermoelectric."]}, "run_times": {"this_property": ["r²SCAN single point, 2 runs (10 atoms): 12 s (36 k-points) and 30 s (160 k-points) on 4 vCPUs (AMD EPYC).", "r²SCAN single point with band energies (10 atoms, 120 k-points, bands at 102 k-points): 23 s on 16 vCPUs (AMD EPYC).", "r²SCAN single point with band energies, 3 runs (10 atoms, 120 k-points): from 23 s (bands at 22 k-points) to 34 s (bands at 14 k-points) on 4 vCPUs (AMD EPYC), summing to 80 s.", "r²SCAN+SOC single point with band energies, 9 runs (10 atoms, 60 k-points): from 17 s (bands at 4 k-points) to 69 s (bands at 78 k-points) on 16 vCPUs (AMD EPYC), summing to 6.3 min.", "Gaussian-process model of a hybrid's correction to the bands, 3 runs: 2 s each on 4 vCPUs, summing to 6 s.", "HSE06+SOC single point with band energies, 4 runs (10 atoms, 36 k-points, light settings): from 2.0 min (bands at 6 k-points) to 2.6 min (bands at 9 k-points) on 32 vCPUs (AMD EPYC), summing to 8.9 min.", "r²SCAN+SOC single point with band energies, 5 runs (10 atoms, 60 k-points): from 2.3 min to 3.0 min (both of those: bands at 95 k-points) on 16 vCPUs (Intel Xeon), summing to 13 min.", "BoltzTraP2, band interpolation and Boltzmann transport, 4 runs (10 atoms, 12 bands): from 20 s to 47 s (both of those: 864 irreducible k-points) on 4 vCPUs (AMD EPYC), summing to 2.3 min.", "BoltzTraP2, band interpolation and search for valleys (10 atoms, 12 bands, 397 irreducible k-points): 12 s on 4 vCPUs (AMD EPYC).", "Together these used 10 vCPU-hours."]}}